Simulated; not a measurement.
{"formula": "EuRh2Si2", "space_group": "I4/mmm", "property": "altermagnetism and spin splitting", "method": {"name": "r²SCAN", "program": "dft", "known_error": "Its classing of a given order agreed with a second analysis for all 137 antiferromagnets in our tests, so it is as sure as the calculated order and structure."}, "notes": ["These values belong to the calculated collinear order, which may well not be the real one, and another order would have others.", "In the calculated order, spins are opposed in all of the Eu–Eu pairs at 4.09 Å and in none at 5.79 Å. The real crystal's pattern can be another.", "The remaining notes are on the crystal's structure and ground state.", "r²SCAN puts Eu's filled 4f levels too high, which narrows the gap of a compound of divalent Eu or closes it, and its volume can be 5% too small. It also binds trivalent Eu too weakly, by about 0.6 eV for each Eu atom beyond its usual error, in our test against measurement.", "r²SCAN can choose the wrong magnetic order in a metal."], "caution": "The crystal's structure or ground state is in some doubt; see the notes after the results.", "structure": {"cell": {"a": 4.091, "c": 10.196}, "sites": [["Eu", "2a", 0, 0, 0], ["Rh", "4d", 0, 0.5, 0.25], ["Si", "4e", 0, 0, 0.3712]], "relaxed_in": "r²SCAN", "starting_structure": "a calculated one from the Materials Project"}, "values": {"is_altermagnet": false, "largest_spin_moment_within_a_sphere_μB": 6.7}, "ground_state": {"method": "r²SCAN", "program": "dft", "energy_above_hull_meV_per_atom": 0, "magnetic_order": "antiferromagnetic", "kind_of_order_is_decided_in_this_method": false}, "notes_on_the_results": {"notes": ["It isn't an altermagnet, since a translation takes one spin's atoms to the other's, which makes the two spins' bands the same at every k-point. None of the orders that were searched is one.", "The remaining notes are on the crystal's structure and ground state.", "The magnetic order is undecided, since the lowest states are too close to rank with confidence."]}}